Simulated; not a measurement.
{"series": "Guests put into the same voids of amorphous Ta₂N, in which only the guest changes", "guest": "Pt", "host": "amorphous Ta₂N", "what": "One extra Pt atom, put in turn into each cell's roomiest void and the roomiest that lies 4.5 Å or more from that, and the lowest way that was found out of the place in which it comes to rest. That can be the site of a host atom, which it has pushed away. These are single hops, often uphill or with neighbours moving too, and not a path across the film.", "method": "Plane-wave PAW DFT in our DFT code, in neutral cells at the host's own lattice, with a Gaussian smearing of 0.1 eV and no vibrational terms. r²SCAN relaxed the atoms to about 0.025 eV/Å, and ran climbing-image elastic bands to 0.06, at the one k-point (¼, ¼, ¼) and without the program's default test that a top has only one unstable direction. Its energies are single points with a search for lower electronic states, on a shifted 2×2×2 mesh, with a smooth cutoff centred on 570 eV, and are extrapolated to no smearing. PBEsol and RPBE have the same structures, scaled to the host's volume in that functional, with no relaxation or search of their own, so a very low barrier can come out negative. They start from r²SCAN's state, or for a foreign guest from V to Ni afresh, with a moment on it.", "search": "The learned potential PET-MAD-S 1.6 let the guest fall, up to six times, to any lower state that it found within 2 Å or behind a barrier under 0.3 eV. It then pulled it in up to 16 directions until it rested in a well 2 Å or more away, and relaxed up to six of those paths. r²SCAN ran up to four of the lowest. From r²SCAN's start, another learned potential then made bands to up to 32 points around the guest, and r²SCAN ran up to three of the lowest. Where r²SCAN met a lower start, both searches proposed again from there, for up to six rounds in all. r²SCAN's lowest band from the last start that moves the guest 1.8 Å or more is given, with any that ends in a well preferred. In 1 of the voids a like guest's result pointed to a much lower path or site, so its path, or its whole structure with this guest in its place, was tried too, with more rounds from any lower start. ", "definitions": "The solution energy is the cell's with the guest, less the host's and that of an atom of the guest's element. Where the host relaxed to a lower state once the guest was taken out, that state is the reference (host_settled_by_eV). The barrier is the path's top over its start, and the top over the element is the sum of those two. Any settling of the glass along the path counts in its top and end. Where the guest's resting place includes the chief moves of a still lower state, which the same cell reached once a guest was taken out in another run, that one is the reference (host_settled_in_another_run_by_eV). An element's reference is its crystal, relaxed in each functional: face-centred cubic Pt. A rate is (kT/h) exp(−barrier/kT), with that prefactor assumed, for a guest that is already at the start. It ignores the hop back, and so is no rate of diffusion. Neighbours lie within 0.45 Å of the sum of the two covalent radii. Charges and volumes are Bader's, and are null where the program warned of unstable basins at or beside the guest, and for Be, whose charges proved erratic. Moments are Hirshfeld's, and in a host that is otherwise no magnet a small one on the cell alone may be an artefact. atoms_near lists those within 3.6 Å of the guest, by their x, y and z from it in Å. band is at the one k-point, and gives each image's distance of the guest from its start in Å, and its energy in eV. Of the other bands, an unfinished one was usually stopped as too high, so its top is no saddle, and one to no well ends under 0.05 eV below its top. band's_warnings are the program's own codes. estimated_change_at_a_relaxed_volume_eV comes from the pressures and the bulk modulus, and isn't included in any value.", "lab_check": "This missed its check. It rests on three loose measurements of Cu's activation energy, with a mark of 25% on average. The last probably includes the energy of solution, and our mean top over the element is 58% under it. We found no value that we could use for amorphous Ta–N, Ta–Si–N, Ti–Si–N, W–N or a carbide. In 32 scored cases in metallic glasses the same barrier was on average 53% off, and too low in all. So these single hops' barriers and rates shouldn't be taken for those of long-range diffusion. No solution energy was checked.", "known_errors": "Sites differ, so in nitrides and carbides a case's mean solution energy has a standard error of about 0.24 eV (34% of its typical size), and its mean barrier one of 0.23 eV (18%). In other hosts those are 0.16 eV (26%) and 0.18 eV (16%). A missed path leaves a barrier too high, and a missed site leaves a solution energy too high and usually its barrier too low. A settling of the glass that no run exposed counts as binding, and leaves a solution energy too low. The later rounds of the search lowered the first round's top by over 0.1 eV in 161 of 791 voids. In 5% of hops the motion across the top is chiefly the host's, so the barrier of the guest's own step may differ. In 15 cases, a search twice as hard from another seed moved 90 solution energies by a mean of 0.24 eV (31% of their mean size): 22 down and 14 up by over 0.1 eV, and at worst by 2.0. It moved 88 barriers by a mean of 0.29 eV (22% of their mean size): 22 down and 24 up by over 0.1 eV, and at worst by 2.5. It moved those 15 cases' mean barriers by a mean of 0.16 eV (12% of their mean size). Going from the one k-point to the mesh moved 1309 barriers of voids and vacancies by a mean of 0.05 eV (5% of their mean size), and a 3×3×3 mesh then moved 16 voids' barriers by a mean of 0.02 eV (1% of their mean size). VASP's r²SCAN, on the same structures, differed from 23 barriers by a mean of 0.005 eV (0.5% of their mean size). The test of a top's order left 13 voids' barriers unchanged, 12 of them in metallic glasses. Three more, in trial cells of nitrides, gave no comparison, as the repeat found a lower start. No larger cell was tried.", "the_host": {"cells": "3 periodic cells with no surface, chosen from four or five for a low energy and no strong Bragg peak, though so small a cell can be partly ordered or demixed. Learned potentials quenched them from the melt (NEP89, under 1 GPa, at about 600 K/ps; PET-MAD-S 1.6 at about 3000 K/ps), with springs to keep hot anions from pairing. The learned PET-MAD-S 1.6 annealed each briefly and kept whichever of 460 or more local disturbances, swaps of unlike atoms among them, lowered it, and r²SCAN relaxed it to about zero stress. Such a glass can still settle further, and a deposited film can be more porous, less pure or crystalline.", "atoms_in_a_cell": {"N": 36, "Ta": 72}, "in_r²SCAN_without_spin": {"density_g_cm3": 14.87, "one_cell's_rough_bulk_modulus_GPa": 240, "states_at_the_Fermi_level_per_eV_and_atom": 0.42, "mean_Bader_charges_e": {"N": -1.76, "Ta": 0.88}}}, "over_the_voids": {"top_over_the_element_eV": {"count": 6, "r²SCAN's_range": [-0.35], "r²SCAN's_standard_error": 0.44, "methods'_agreement_beyond_0.05_eV": {"on_each_member's_sign": {"agree": 5, "disagree": 0, "too_close_to_tell": 1}, "on_each_pair's_order": {"agree": 14, "disagree": 0, "too_close_to_tell": 1}}}}, "voids": [{"cell": 1, "top_over_the_element_eV": {"r²SCAN": 1.6, "PBEsol": 1.98, "RPBE": 1.52}, "host_settled_in_another_run_by_eV": {"r²SCAN": 0.23}, "in_r²SCAN": {"start's_distance_from_the_void_Å": 1.4, "at_the_start": {"neighbours": {"Ta": {"count": 9, "shortest_Å": 2.54, "mean_Å": 2.94}}, "charge_e": -1.41, "volume_Å³": 22.8, "moment_μB": 0.0}, "host_atoms_displaced_over_1_Å_at_the_start": {"N": 4}, "rise_in_the_cell's_pressure_on_insertion_GPa": 2.71, "estimated_change_at_a_relaxed_volume_eV": {"solution_energy": -0.08, "barrier": -0.17}, "at_the_top": {"neighbours": {"Ta": {"count": 6, "shortest_Å": 2.44, "mean_Å": 2.63}}, "charge_e": -1.49, "volume_Å³": 22.6, "moment_μB": 0.0}, "moving_most_across_the_top": "the guest", "at_the_end": {"neighbours": {"N": {"count": 1, "shortest_Å": 2.3, "mean_Å": 2.3}, "Ta": {"count": 9, "shortest_Å": 2.52, "mean_Å": 2.84}}, "charge_e": -1.29, "volume_Å³": 20.4, "moment_μB": 0.0}, "jump_Å": 2.75, "neighbours_left_behind": 5, "other_atoms_that_moved_over_1_Å": ["Ta 1.8", "N 1.3"], "band": [[0.0, 0.0], [0.0, 0.41], [0.7, 0.67], [1.3, 1.5], [2.1, 2.75], [2.3, 2.6], [2.8, 1.56]], "other_bands'_tops_eV": ["3.04", "3.09", "4.93 (unfinished)"], "moved_with_spin": false, "rise_in_the_cell's_pressure_from_start_to_top_GPa": 1.51}}, {"cell": 1, "top_over_the_element_eV": {"r²SCAN": -0.35, "PBEsol": -0.58, "RPBE": -0.22}, "in_r²SCAN": {"start's_distance_from_the_void_Å": 2.2, "at_the_start": {"neighbours": {"Ta": {"count": 9, "shortest_Å": 2.44, "mean_Å": 2.84}}, "charge_e": -1.8, "volume_Å³": 23.0, "moment_μB": 0.0, "atoms_near": "Ta -0.32 1.01 -2.20; Ta -1.62 0.23 2.10; Ta -1.53 -2.13 0.49; Ta 1.33 1.12 2.05; N -0.23 -1.76 2.03; Ta 0.38 -2.13 -1.69; Ta 2.78 -0.14 -0.12; Ta -0.67 2.84 0.51; Ta 1.85 2.45 -1.01; N 1.40 2.92 0.99; Ta 1.86 -1.89 2.11; N 2.49 -1.82 -1.63"}, "host_atoms_displaced_over_1_Å_at_the_start": {"N": 3}, "rise_in_the_cell's_pressure_on_insertion_GPa": 1.43, "estimated_change_at_a_relaxed_volume_eV": {"solution_energy": -0.04, "barrier": 0.0}, "at_the_top": {"neighbours": {"Ta": {"count": 8, "shortest_Å": 2.41, "mean_Å": 2.81}}, "charge_e": -1.78, "volume_Å³": 23.7, "moment_μB": 0.0}, "moving_most_across_the_top": "the guest", "at_the_end": {"neighbours": {"Ta": {"count": 9, "shortest_Å": 2.48, "mean_Å": 2.9}}, "charge_e": -1.65, "volume_Å³": 23.2, "moment_μB": 0.0}, "jump_Å": 2.15, "neighbours_left_behind": 4, "other_atoms_that_moved_over_1_Å": ["N 1.1"], "band": [[0.0, 0.0], [0.4, 0.44], [1.2, 1.18], [2.0, 1.05], [2.1, 0.89], [2.1, 0.88], [2.1, 0.77]], "other_bands'_tops_eV": ["1.18", "2.73 (unfinished)", "4.85 (unfinished)"], "moved_with_spin": false, "rise_in_the_cell's_pressure_from_start_to_top_GPa": -0.02}}, {"cell": 2, "top_over_the_element_eV": {"PBEsol": 2.18, "RPBE": 2.31}, "in_r²SCAN": {"start's_distance_from_the_void_Å": 0.5, "at_the_start": {"neighbours": {"Ta": {"count": 9, "shortest_Å": 2.57, "mean_Å": 2.81}}, "charge_e": -1.85, "volume_Å³": 22.5, "moment_μB": 0.0}, "host_atoms_displaced_over_1_Å_at_the_start": {"N": 1, "Ta": 1}, "rise_in_the_cell's_pressure_on_insertion_GPa": 2.03, "estimated_change_at_a_relaxed_volume_eV": {"solution_energy": -0.08, "barrier": -0.06}, "at_the_top": {"neighbours": {"Ta": {"count": 8, "shortest_Å": 2.42, "mean_Å": 2.81}}, "charge_e": -1.57, "volume_Å³": 22.3, "moment_μB": 0.0, "atoms_near": "Ta -2.41 0.21 0.07; Ta 1.88 -1.00 -1.23; Ta 0.13 2.42 0.97; Ta 1.28 -0.06 2.32; Ta -0.50 -2.77 -0.14; N 2.08 1.72 0.87; Ta 1.96 1.71 -1.38; N -2.30 -1.72 -0.89; N 2.81 -1.02 0.95; Ta -1.76 -0.33 -2.69; Ta -1.44 2.67 -1.39; Ta 1.81 -2.68 1.52"}, "moving_most_across_the_top": "the guest", "at_the_end": {"neighbours": {"Ta": {"count": 10, "shortest_Å": 2.51, "mean_Å": 2.91}}, "charge_e": -1.98, "volume_Å³": 24.0, "moment_μB": 0.0}, "jump_Å": 3.17, "neighbours_left_behind": 5, "other_atoms_that_moved_over_1_Å": ["Ta 1.5"], "band": [[0.0, 0.0], [0.1, 0.14], [0.1, 0.39], [0.2, 0.92], [0.6, 1.83], [1.2, 2.9], [2.0, 2.25], [2.8, 1.58], [3.2, 1.28]], "other_bands'_tops_eV": ["2.95", "2.27 (to no well)", "2.27 (to no well)", "3.79 (unfinished)", "4.82 (unfinished)"], "moved_with_spin": false, "rise_in_the_cell's_pressure_from_start_to_top_GPa": 0.61}}, {"cell": 2, "took_the_site_of_a_host_atom": "N", "doubts": ["Some of these results are doubtful; see the notes after them."], "top_over_the_element_eV": {"r²SCAN": 0.91, "PBEsol": 0.72, "RPBE": 0.74}, "in_r²SCAN": {"start's_distance_from_the_void_Å": 1.9, "at_the_start": {"neighbours": {"Ta": {"count": 8, "shortest_Å": 2.69, "mean_Å": 2.86}}, "charge_e": -1.14, "volume_Å³": 21.0, "moment_μB": 0.0}, "host_atoms_displaced_over_1_Å_at_the_start": {"N": 2}, "rise_in_the_cell's_pressure_on_insertion_GPa": 3.01, "estimated_change_at_a_relaxed_volume_eV": {"solution_energy": -0.18, "barrier": -0.03}, "at_the_top": {"neighbours": {"Ta": {"count": 9, "shortest_Å": 2.47, "mean_Å": 2.91}}, "charge_e": -1.47, "volume_Å³": 22.4, "moment_μB": 0.0, "atoms_near": "Ta 0.15 0.15 -2.46; Ta -0.52 -2.19 1.37; N -0.58 -0.36 2.57; Ta -0.23 2.55 0.83; Ta -2.17 0.68 1.65; Ta 1.57 -0.11 2.38; N 0.20 -2.89 -0.58; Ta 2.28 1.84 -0.89; N 0.58 2.15 -2.14; N -2.11 2.33 0.20; Ta -1.69 -2.34 -1.28; Ta -2.97 0.09 -1.29; Ta 3.29 -0.50 0.06; N 2.94 1.28 1.09; N 2.67 -1.86 -1.36"}, "moving_most_across_the_top": "N, 3.1 Å from the guest", "at_the_end": {"neighbours": {"Ta": {"count": 8, "shortest_Å": 2.51, "mean_Å": 2.78}}, "charge_e": -1.86, "volume_Å³": 24.3, "moment_μB": 0.0}, "jump_Å": 2.39, "neighbours_left_behind": 4, "other_atoms_that_moved_over_1_Å": ["N 2.2", "N 1.5"], "band": [[0.0, 0.0], [0.1, 0.28], [0.3, 0.16], [0.5, 0.23], [0.7, 0.53], [0.8, 1.07], [0.8, 0.41], [0.8, -0.1], [1.2, 0.16], [2.0, 0.46], [2.4, 0.23]], "band's_warnings": ["neb_end_point"], "other_bands'_tops_eV": ["3.37 (unfinished)", "3.55 (unfinished)", "5.34 (unfinished)"], "moved_with_spin": false, "rise_in_the_cell's_pressure_from_start_to_top_GPa": 0.22}, "notes_on_the_results": {"doubts": ["The motion across the top is chiefly that of other atoms, so the barrier of the hopping atom's own step may differ."]}}, {"cell": 3, "top_over_the_element_eV": {"r²SCAN": -0.06, "PBEsol": -0.02, "RPBE": -0.11}, "in_r²SCAN": {"start's_distance_from_the_void_Å": 0.3, "at_the_start": {"neighbours": {"Ta": {"count": 10, "shortest_Å": 2.56, "mean_Å": 2.9}}, "charge_e": -1.57, "volume_Å³": 21.5, "moment_μB": 0.0}, "host_atoms_displaced_over_1_Å_at_the_start": {}, "rise_in_the_cell's_pressure_on_insertion_GPa": 1.55, "estimated_change_at_a_relaxed_volume_eV": {"solution_energy": -0.05, "barrier": -0.1}, "at_the_top": {"neighbours": {"N": {"count": 1, "shortest_Å": 2.24, "mean_Å": 2.24}, "Ta": {"count": 8, "shortest_Å": 2.41, "mean_Å": 2.75}}, "charge_e": -1.58, "volume_Å³": 22.1, "moment_μB": 0.0, "atoms_near": "N -0.89 0.45 2.00; Ta 0.80 -0.20 -2.26; Ta -0.31 -1.64 1.93; Ta -2.58 0.56 0.46; Ta 0.98 1.77 1.83; Ta -0.48 2.60 -0.68; Ta -1.81 -1.98 -0.97; Ta 1.65 -2.30 -0.48; Ta -1.92 0.38 -2.55; N 1.64 2.76 0.22; N -0.16 -3.26 0.16; N -2.20 -2.12 1.42; N -2.36 2.58 0.32"}, "moving_most_across_the_top": "Ta, 2.7 Å from the guest", "at_the_end": {"neighbours": {"N": {"count": 1, "shortest_Å": 2.08, "mean_Å": 2.08}, "Ta": {"count": 9, "shortest_Å": 2.51, "mean_Å": 2.87}}, "charge_e": -1.4, "volume_Å³": 21.9, "moment_μB": 0.0}, "jump_Å": 2.87, "neighbours_left_behind": 6, "other_atoms_that_moved_over_1_Å": ["Ta 1.8"], "band": [[0.0, 0.0], [0.0, 0.22], [0.1, 0.26], [0.7, 0.82], [1.3, 1.2], [1.7, 1.48], [2.2, 1.67], [2.5, 1.5], [2.6, 1.34], [2.8, 1.14], [2.9, 0.96]], "other_bands'_tops_eV": ["3.05", "3.55 (unfinished)", "4.74 (unfinished)", "5.10 (unfinished)"], "moved_with_spin": false, "rise_in_the_cell's_pressure_from_start_to_top_GPa": 1.12}}, {"cell": 3, "took_the_site_of_a_host_atom": "Ta", "doubts": ["Some of these results are doubtful; see the notes after them."], "top_over_the_element_eV": {"RPBE": 1.78}, "host_settled_in_another_run_by_eV": {"r²SCAN": 1.21}, "in_r²SCAN": {"start's_distance_from_the_void_Å": 2.9, "at_the_start": {"neighbours": {"Ta": {"count": 11, "shortest_Å": 2.61, "mean_Å": 2.97}}, "charge_e": -1.67, "volume_Å³": 22.6, "moment_μB": 0.0}, "host_atoms_displaced_over_1_Å_at_the_start": {"N": 2, "Ta": 1}, "rise_in_the_cell's_pressure_on_insertion_GPa": 2.21, "estimated_change_at_a_relaxed_volume_eV": {"solution_energy": -0.1, "barrier": -0.07}, "at_the_top": {"neighbours": {"Ta": {"count": 8, "shortest_Å": 2.38, "mean_Å": 2.81}}, "charge_e": -1.54, "volume_Å³": 22.9, "moment_μB": 0.0}, "moving_most_across_the_top": "the guest", "at_the_end": {"neighbours": {"N": {"count": 1, "shortest_Å": 2.34, "mean_Å": 2.34}, "Ta": {"count": 9, "shortest_Å": 2.56, "mean_Å": 2.87}}, "charge_e": -1.55, "volume_Å³": 22.1, "moment_μB": 0.0}, "jump_Å": 2.91, "neighbours_left_behind": 7, "other_atoms_that_moved_over_1_Å": ["Ta 2.4", "Ta 2.3", "Ta 2.3", "N 1.6"], "band": [[0.0, 0.0], [0.1, 0.64], [0.5, 1.58], [0.1, 1.06], [0.6, 1.13], [1.7, 2.15], [2.8, 0.37], [2.7, -1.14], [2.6, -1.86], [2.8, -1.93], [2.9, -0.34]], "band's_warnings": ["neb_end_point"], "other_bands'_tops_eV": ["2.22", "2.36 (unfinished)", "3.38 (unfinished)", "3.85 (unfinished)"], "moved_with_spin": false, "rise_in_the_cell's_pressure_from_start_to_top_GPa": 0.65}, "notes_on_the_results": {"doubts": ["Between its ends the band dips 1.6 eV below both, so the barrier isn't that of leaving the lowest state on the way."]}}], "run_times": ["a search for paths on the learned potential PET-MAD-S 1.6 (109 atoms): 8,088 s on 16 vCPUs (AMD EPYC).", "r²SCAN relaxations and elastic bands in our DFT code, for a guest in a void, 14 runs (109 atoms): 32 to 172 s each on one H200.", "searches for saddles and their ends with a learned potential, and not DFT, 7 runs (109 atoms): 25 to 124 s each on one shared H100.", "searches for lower electronic states, and single points in r²SCAN, PBEsol and RPBE, in our DFT code, 7 runs (108 to 109 atoms): 54 to 167 s each on one H200.", "a search for paths on the learned potential PET-MAD-S 1.6, 2 runs (109 atoms): 2,646 to 2,801 s each on 4 vCPUs (AMD EPYC).", "r²SCAN relaxations and elastic bands in our DFT code, for a guest in a void, 2 runs (109 atoms): 54 to 85 s each on one H100.", "searches for lower electronic states, and single points in r²SCAN, PBEsol and RPBE, in our DFT code, 2 runs (109 atoms): 170 to 172 s each on one H100.", "r²SCAN relaxation of an element's crystal in our DFT code (1 atoms): 10 s on 8 vCPUs (AMD EPYC).", "PBEsol relaxation of an element's crystal in our DFT code (1 atoms): 7 s on 8 vCPUs (AMD EPYC).", "RPBE relaxation of an element's crystal in our DFT code (1 atoms): 7 s on 8 vCPUs (AMD EPYC)."]}